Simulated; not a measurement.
{"formula": "K2Hf2S5", "space_group": "C2/c", "property": "Bader charges", "method": {"name": "r²SCAN+rVV10, with Bader's analysis of the density", "program": "our DFT code", "known_error": "In our tests on over 100 crystals, our DFT code's and VASP's mean charges of an element differed by 0.01 e in the median, and by about 0.3 e at most, in perchlorates, where our DFT code's match a calculation with all the electrons."}, "notes": ["Sites are numbered by element in the order of the structure's list, and are given only where an element's atoms differ by 0.05 e or more.", "A Bader charge is not an oxidation state: in a salt it's usually smaller, and in an alloy it also counts how the atoms share the space.", "Our own script averages the atoms' charges, and gives any maximum of the density on a bond between two like atoms of a non-metal or metalloid to those atoms.", "The values leave out spin–orbit coupling.", "The remaining notes are on the crystal's structure and ground state.", "The gap in r²SCAN+rVV10 is typically 20 to 30% too narrow, by our tests."], "structure": {"cell": {"a": 10.89, "b": 7.382, "c": 12.106, "beta": 107.18}, "sites": [["K", "8f", 0.2078, 0.1597, 0.3111], ["Hf", "8f", 0.0919, 0.3366, 0.9414], ["S", "4e", 0, 0.8155, 0.25], ["S", "8f", 0.0253, 0.3753, 0.1172], ["S", "8f", 0.1992, 0.0422, 0.0394]], "relaxed_in": "r²SCAN+rVV10", "starting_structure": "a calculated one from the Open Quantum Materials Database"}, "values": {"mean_charges_e": {"K": 0.83, "Hf": 2.19, "S": -1.21}, "charges_of_unlike_sites_e": {"S1": -1.26, "S2": -1.2, "S3": -1.19}, "mean_basin_volumes_Å3": {"K": 20.7, "Hf": 13.7, "S": 32.7}}, "ground_state": {"method": "r²SCAN+rVV10", "program": "our DFT code", "energy_above_hull_meV_per_atom": 50, "magnetic_order": "none"}, "run_times": {"this_property": ["Our DFT code, r²SCAN+rVV10 single point with Bader charges (18 atoms, 96 k-points): 26 s on 16 vCPUs (Intel Xeon)."]}}